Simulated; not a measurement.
{"formula": "ScCrO3", "space_group": "P2_13", "property": "altermagnetism and spin splitting", "method": {"name": "r²SCAN+U (U = 1 eV on Cr)", "program": "dft", "known_error": "Its classing of a given order agreed with a second analysis for all 137 antiferromagnets in our tests, and r²SCAN overstated the largest splitting by 40% in the one metal that we set against photoemission (Yang et al., arXiv:2405.12575)."}, "notes": ["These values belong to the calculated collinear order, which may well not be the real one, and another order would have others.", "The remaining notes are on the crystal's structure and ground state.", "In our tests on oxides, the gap in r²SCAN with a U missed measured ones by 0.5 eV on average, and was about as often too wide as too narrow.", "r²SCAN+U can choose the wrong magnetic order, or give one to a crystal that really has none."], "caution": "The crystal's structure or ground state is in some doubt; see the notes after the results.", "structure": {"cell": {"a": 6}, "sites": [["Sc", "4a", 0.368, 0.368, 0.368], ["Cr", "4a", 0.0929, 0.0929, 0.0929], ["O", "12b", 0.0211, 0.277, 0.3625]], "relaxed_in": "r²SCAN+U (U = 1 eV on Cr)", "starting_structure": "a calculated one from the Alexandria database"}, "values": {"is_altermagnet": true, "largest_spin_moment_within_a_sphere_μB": 2.43, "wave_type": "d", "mean_splitting_in_the_top_1_eV_of_filled_states_eV": 0.009, "mean_splitting_in_the_bottom_1_eV_of_empty_states_eV": 0.026, "largest_splitting_in_those_filled_states_eV": 0.076, "is_clearly_below_other_sorts_of_order": false, "best_other_order_less_best_altermagnet_meV_per_magnetic_atom": null}, "measured": ["Measured on ScCrO3 (Pnma): ordered moment 2.7 μB (for Cr, at 1.5 K, by neutron diffraction, on a powder).", "Measured on ScCrO3 (Pnma): ordered moment 2.7 μB (for Cr, 1.5 K, neutron powder diffraction)."], "ground_state": {"method": "r²SCAN+U", "program": "dft", "energy_above_hull_meV_per_atom": 87, "magnetic_order": "antiferromagnetic"}, "notes_on_the_results": {"notes": ["In the calculated order, spins are opposed in 2/3 of the Cr–Cr pairs at 3.71 Å and in 2/3 at 5.21 Å. The real crystal's pattern can be another.", "It is an altermagnet, of d-wave type. No translation or inversion takes one spin's atoms to the other's, but a twofold screw rotation does. So the two spins' bands are split, with a sign that changes across two surfaces through Γ. Of the orders that were searched, the best that isn't an altermagnet came out no higher than it. That compares the best order of each sort on the structure and k-points of the search's rougher runs, and so leaves out what each gains by relaxing. The two oppose about the same shares of the near pairs of spins, so a list of orders by those shares may show them as one. An order that alternates from cell to cell is no altermagnet. For each of the 7 distinct ways to double the cell, the one that is most like this order was also run, with no atom moved from this order's own relaxed structure. The lowest of those, which alternates across the (100) planes, lies within 0.5 meV per Cr of it, which is too close to rank.", "The splittings leave out spin–orbit coupling, and are between each band and the same band of the other spin at its k-point. A mean splitting is over a mesh of 1,009 k-points that is skewed to keep off the planes where symmetry allows no splitting. The largest splitting found in the top 1 eV of the filled states is 0.076 eV, between −0.41 and −0.34 eV from the valence top, at a point near k = (0.31, 0.08, 0.12). Bands are paired in order of energy, which understates a splitting where they cross. Here k is in the reciprocal axes of the conventional cell.", "The remaining notes are on the crystal's structure and ground state.", "Another structure of this formula, one from the Materials Project in space group Pnma, lies 63 meV per atom below the crystal."]}, "run_times": {"this_property": ["r²SCAN+U single point with band energies, 2 runs (20 atoms, 200 k-points, bands at 252 k-points, spin-polarised): 56 to 67 s each on 16 vCPUs (AMD EPYC).", "r²SCAN+U single point, 8 runs (spin-polarised): from 22 s (20 atoms, 128 k-points) to 48 s (40 atoms, 64 k-points) on 16 vCPUs (AMD EPYC), summing to 4.4 min.", "Together these used 1.7 vCPU-hours."]}}